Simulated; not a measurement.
{"formula": "MgAg3Zn4", "space_group": "Immm", "property": "optical response and colour of a metal", "method": {"name": "r²SCAN", "program": "dft", "known_error": "In our tests on 21 metals, its reflectance near 633 nm missed the measured one by 4 percentage points in the median, but by 19 to 28 in copper, TiN and AuAl₂, and in an earlier test by 38 in VN."}, "notes": ["The spectrum is that of independent particles, without local fields or spin–orbit coupling. The free electrons' damping isn't calculated, but taken as 0.1 eV. The transitions between bands are smeared by 0.1 eV, and their lifetimes, which would smooth peaks and dips, are left out.", "A reflectance is a flat surface's at normal incidence, and the colour is that of its mirror reflection in daylight. They and ε are means over polarisations. The film is free-standing and has that mean ε, and the sunlight is AM1.5G. The sphere is far smaller than the wavelength, and a value for a range is a mean over photon energy.", "r²SCAN puts the filled d bands of Ag too high, so any transitions from them begin too low, in a true metal by some tenths of an eV.", "The lowest plasmon is taken as the first energy at which ε₁ rises through zero with an ε₂ under 2, or under 5 if that zero is sharp. The strongest peak of energy loss can lie far higher. Over 8 eV ε₁ often grazes zero, so the plasmon can be many eV wide, and another zero could have counted. Its energy hasn't been tested against measurement."], "structure": {"cell": {"a": 3.931, "b": 4.001, "c": 16.019}, "sites": [["Mg", "2a", 0, 0, 0], ["Ag", "2c", 0.5, 0.5, 0], ["Ag", "4j", 0.5, 0, 0.1316], ["Zn", "4i", 0, 0, 0.2494], ["Zn", "4j", 0.5, 0, 0.3674]], "relaxed_in": "r²SCAN", "starting_structure": "a calculated one from the Alexandria database"}, "values": {"unscreened_plasma_energy_of_free_electrons_eV": 8.65, "least_unscreened_plasma_energy_over_polarisations_eV": 8.35, "polarisation_of_plasmon_and_onset": "none, as they are those of the mean ε", "lowest_plasmon_eV": 9.8, "interband_onset_eV": null, "reflectance_percent": {"450 nm": 75, "550 nm": 72, "633 nm": 77, "650 nm": 78}, "permittivity_at_633_nm": {"ε1": -19, "ε2": 15}, "interband_ε2": {"0.5 eV": 41, "0.75 eV": 15, "1 eV": 14, "1.25 eV": 17, "1.5 eV": 19, "2 eV": 14, "3 eV": 8.1, "5 eV": 2.5}, "plasmonic_quality_−ε1/ε2_at_633_nm": 1.2, "colour_CIELAB": {"L*": 89, "a*": 3, "b*": -1, "C*": 3}, "sunlight_absorbed_by_an_opaque_piece_percent": 19, "daylight_through_a_10_nm_film_percent": 23, "width_of_hyperbolic_range_eV": 0.0, "absorption_of_a_small_sphere_in_water_um2_per_um3": {"400 to 700 nm": 12, "700 to 1350 nm": 2.4}, "mean_interband_ε2_from_800_to_2500_nm": 18}, "ground_state": {"method": "r²SCAN", "program": "dft", "energy_above_hull_meV_per_atom": 35, "magnetic_order": "none"}, "notes_on_the_results": {"notes": ["The free electrons' plasma energy is 8.65 eV (9.0 along a, 8.6 along b and 8.4 along c). With the transitions between bands, the lowest plasmon lies at 9.80 eV, where the mean ε₁ rises through zero and ε₂, with the free electrons' part, is 1.4.", "Up to 8 eV, the mean ε₂ of the transitions between bands has a local peak of 20 at 1.6 eV. It is already over 1 at 0.3 eV, the lowest energy that is looked at, so no onset is given. A clear window, in which it stays under 1 just above the plasmon, is looked for only where the plasmon lies under 5 eV.", "At 633 nm, depending on the polarisation, it reflects 77% along a, 78% along b and 76% along c, a contrast of 3 points by the unrounded values.", "Between 0.5 and 5 eV, a small sphere of it in water absorbs with its most prominent peak at 4.94 eV, where its cross-section for each volume is 208 μm² per μm³ and ε is −3.3 + 2.3i. The sphere's plasmon needs ε₁ near −3.5 and a small ε₂."]}, "run_times": {"this_property": ["r²SCAN single point with independent-particle optics (8 atoms, 512 k-points, 98 bands, k·p interpolation between the k-points): 82 s on 4 vCPUs (AMD EPYC)."]}}